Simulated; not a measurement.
{"formula": "K4ZnAs2", "space_group": "R-3m", "property": "point defect", "of": {"defect": "K vacancy", "site": ["K", "6c", 0, 0, 0.2085]}, "method": {"name": "r²SCAN+rVV10 supercell at one k-point, searched from several starting structures in PBEsol, corrected for its size, and set against HSE06's band edges", "program": "VASP 6.6.1, with our DFT code for the band edges and the permittivity, and pydefect 0.10.1 for the correction", "known_error": "This sort of defect wasn't checked systematically, but donors' levels deeper than 0.1 eV were 0.4 eV from measured ones on average, and anion vacancies' 0.6 eV, and localised holes were up to 0.8 eV too deep; formation energies were 0.5 eV off for Schottky and Frenkel pairs, nearly all in halides, and a like calculation of neutral oxygen vacancies was 0.8 eV off."}, "notes": ["The remaining notes are on the crystal's structure and ground state.", "The gap in r²SCAN+rVV10 is typically 20 to 30% too narrow, by our tests."], "caution": "Some of these results are doubtful; see the notes after them.", "values": {"host_band_gap_eV": 1.43, "stable_charges": [0, -1], "further_charges_may_be_stable": true, "transition_levels": [{"charges": "0/-1", "above_valence_band_eV": 0.71, "below_conduction_band_eV": 0.72, "kind": "hole localised at the defect"}], "formation_energy_with_fermi_level_at_valence_band_top_eV": {"0": 1.29, "-1": 2.01}, "formation_energy_with_fermi_level_in_mid_gap_eV": 1.29, "growth_for_these_energies": {"favours_the_defect": "most", "chemical_potentials_from_elements_at_0_K_eV": {"K": -0.52}, "in_equilibrium_with": ["solid KZnAs from the Materials Project", "solid K₅As₄ from the Materials Project"]}, "opposite_growth": {"chemical_potentials_from_elements_at_0_K_eV": {"K": 0.0}, "in_equilibrium_with": ["elemental K"], "adds_to_formation_energy_eV": 0.52}, "unpaired_electrons": {"0": 1, "-1": 0}}, "structure": {"cell": {"a": 5.69, "c": 26.706}, "sites": [["K", "6c", 0, 0, 0.2085], ["K", "6c", 0, 0, 0.3829], ["Zn", "3a", 0, 0, 0], ["As", "6c", 0, 0, 0.0854]], "relaxed_in": "r²SCAN+rVV10", "starting_structure": "a measured one from the Crystallography Open Database"}, "ground_state": {"method": "r²SCAN+rVV10", "program": "our DFT code", "energy_above_hull_meV_per_atom": 0, "magnetic_order": "none"}, "notes_on_the_results": {"notes": ["Charges from +1 to −1 were calculated, in a supercell of 56 atoms whose images lie 11.4 Å apart. There, at one mean-value k-point, away from Γ, VASP relaxed six defect structures with PBEsol, and then, with r²SCAN+rVV10, the best at each charge that the defect held. A relaxation stops, often at its first step in the second functional, once it is predicted to gain under 4 meV more in the first or 8 meV in the second, and that gain is counted. One that runs out of steps may have up to 50 meV left. The size correction (after Kumagai and Oba) uses a static permittivity of 6.4 to 10.3 by axis. Of two sites it is on the one that is lowest at a charge of −1, by 0.03 eV in PBEsol. Its other charges were started only there, and on another site its levels may differ.", "Aligned by the mean electrostatic potential, HSE06's valence-band top lies 0.21 eV below r²SCAN+rVV10's, and its conduction-band bottom 0.13 eV above r²SCAN+rVV10's, whose gap is 1.09 eV with the supercell's settings. Unless it is said below, a deep level stays put while those edges move, so its depth changes by that edge's shift.", "At the level (0/−1) the hole is localised on and around one As (one with 6 K and 1 Zn neighbours). Its energy is taken from the orbital that it empties, in the distorted cell with that orbital filled, since r²SCAN would spread it out, and moves with the valence-band top from r²SCAN to HSE06. In our tests holes that spread this far over their neighbours came out 0.2 to 0.3 eV too deep in a cell of the usual size. It isn't known whether the defect can turn positive, since no starting structure put a second hole into the first one's distortion.", "At a charge of −1, its 4 nearest As (at first 3.29 to 3.45 Å away) move about 0.15 Å outwards, and its 6 nearest K (at first 3.85 to 3.97 Å away) move by 0.2 to 0.4 Å inwards. At a charge of 0 the defect has the localised hole. 33% of its orbital is on one As, with 27% in all on two more As and 6% on one K, up to 5.4 Å away. The first As's bond to Zn, of 2.27 Å, hardly changes, and its 6 bonds to K, of 3.23 to 3.37 Å, lengthen by between 0.02 and 0.11 Å.", "The following capture's numbers are only for information, and aren't settled, since the carrier is loosely trapped, and in GaN such a one's emission came out 0.8 eV too low. At a charge of 0 the defect can capture an electron from the conduction-band bottom, which frees 0.72 eV. The atoms then move, by 2.3 amu^½ Å in mass-weighted distance, and give 0.26 eV to phonons, so the emission peaks at 0.45 eV. Of that relaxation, 0.14 eV is the correction for the cell's size, mostly for the ions' polarisation beyond it. The motion and its forces are only those within the cell. By the forces that set off that motion, the phonons' mean energy is 20 meV, and so the Huang–Rhys factor is 13. That makes the band 0.17 eV wide at half its height in the cold, and 0.28 eV at 300 K. The two states' parabolas cross 0.20 eV up, which is the classical barrier to capture without light. Any error in HSE06's gap passes into these energies."]}, "run_times": {"this_property": ["Our DFT code, r²SCAN single point, 2 runs (7 atoms): 5 s (32 k-points) and 8 s (196 k-points) on 4 vCPUs (AMD EPYC).", "Our DFT code, r²SCAN single point with band energies, 3 runs (7 atoms, 32 k-points): from 6 s (bands at 12 k-points) to 10 s (bands at 47 k-points) on 4 vCPUs (AMD EPYC), summing to 23 s.", "Our DFT code, HSE06 single point (7 atoms, 64 k-points): 46 s on 16 vCPUs (AMD EPYC).", "Our DFT code, r²SCAN single point with band energies (7 atoms, 108 k-points, bands at 4 k-points): 6 s on 4 vCPUs (AMD EPYC).", "Our DFT code, r²SCAN DFPT Γ-point phonons, permittivity and Born charges with their ground state (7 atoms, 108 k-points, further k-points of its own for the field's response): 30 s on 16 vCPUs (AMD EPYC).", "pydefect, finite-size charge corrections, 12 runs: 2 to 4 s each on 4 vCPUs, summing to 31 s.", "Its runs, timed or not, include those on the perfect crystal, and any on an element, but not those behind its hull of competing phases."]}}